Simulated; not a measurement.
{"formula": "OsSi", "space_group": "P2_13", "property": "the formation energy and the cohesive energy", "method": {"name": "the RPA on formation and cohesion, starting from the crystal as relaxed in r²SCAN", "program": "VASP 6.6.1", "as_run": ["VASP calculated the energy by the RPA, with exact exchange, on r²SCAN's orbitals, for the structure that r²SCAN relaxed, and moved no atom."], "by_quantity": ["formation energy, cohesive energy: RPA"], "in_general": "Exact exchange plus correlation in the random-phase approximation (RPA), on r²SCAN's orbitals, for the relaxed crystal, its elements and most free atoms, without vibrations. It takes metals and magnets. In our tests it missed 41 measured formation enthalpies by 0.05 eV per atom on average, and r²SCAN by 0.07. Twelve light insulators' cohesive energies were 0.1 to 0.4 eV per atom below the measurements in Goldzak et al. (2022). VASP gives the exchange and correlation energies. In a second check, our DFT code repeats them for the crystal and most elements, but no free atom. Our own scripts combine and extrapolate runs with several cutoffs, k-meshes, boxes and frozen cores.", "caveats": ["The error is judged from the changes with the k-mesh and from tests against a second program. The cohesive energy's error also has an allowance for the free atoms, which is largest, and partly a guess, for an open d shell. Both errors leave out the RPA's own error.", "The RPA's orbitals, r²SCAN's and not PBEsol's, were chosen here partly because they matched measured energies and volumes slightly better, in tests that may have included this crystal."]}, "notes": ["VASP calculated the energy by the RPA, with exact exchange, on r²SCAN's orbitals, for the structure that r²SCAN relaxed, and moved no atom.", "The error is judged from the changes with the k-mesh and from tests against a second program. The cohesive energy's error also has an allowance for the free atoms, which is largest, and partly a guess, for an open d shell. Both errors leave out the RPA's own error. Between two forms of one formula the elements cancel, which usually leaves an error of 0.01 to 0.025 eV per atom. The calculations went as far as 64 k-points for OsSi."], "values": {"formation_energy_by_the_RPA_in_eV_per_atom": -0.33, "cohesive_energy_by_the_RPA_in_eV_per_atom": 6.9}, "structure": {"cell": {"a": 4.758}, "sites": [["Os", "4a", 0.1264, 0.1264, 0.1264], ["Si", "4a", 0.4145, 0.4145, 0.4145]], "relaxed_in": "r²SCAN", "starting_structure": "a measured one from the Crystallography Open Database"}, "notes_on_the_results": {"notes": ["Formation energy by the RPA: −0.33 ± 0.03 eV per atom, from hcp Os (space group P6_3/mmc) and Si (space group Fd-3m), whose energies were found beforehand. Solid Os and Si are as r²SCAN+rVV10 relaxed them.", "r²SCAN itself gives a formation energy of −0.376 eV per atom.", "Cohesive energy by the RPA: 6.90 ± 0.31 eV per atom, from free atoms, without zero-point motion. For comparison, it gives 8.7 ± 0.6 for hcp Os and 4.46 for Si, in eV per atom.", "r²SCAN itself gives a cohesive energy of 6.77 eV per atom. On the same structure as the RPA, exact exchange alone gives 2.7 eV per atom. All of these leave out spin–orbit coupling, which lowers a free atom of Os, whose shell is open. That alone would make a measured cohesive energy lower."], "on_the_method": {"uncertainty_of_the_calculation": {"formation energy": "0.03 eV per atom", "cohesive energy": "0.31 eV per atom"}}}, "run_times": {"this_calculation": ["Choice of k-meshes: 2 s on 4 vCPUs (AMD EPYC).", "VASP, r²SCAN ground state, 4 runs (8 atoms): from 16 s (3×3×3 k-mesh) to 50 s (432 k-points) on 16 vCPUs (AMD EPYC), summing to 1.8 min.", "VASP, RPA@r²SCAN total energy with its ground state (8 atoms, 2×2×2 k-mesh, 400 eV cutoff, all bands, 267 eV response cutoff): 6.4 min on 16 vCPUs (AMD EPYC).", "VASP, EXX@r²SCAN energy with its ground state, 2 runs (8 atoms, 2×2×2 k-mesh): 20 to 35 s each on 16 vCPUs (AMD EPYC).", "VASP, RPA@r²SCAN total energy at reduced cutoffs with its ground state, 2 runs (8 atoms, 320 eV cutoff, bands to 220 eV, 150 eV response cutoff): 98 s (2×2×2 k-mesh) and 4.3 min (3×3×3 k-mesh) on 16 vCPUs (AMD EPYC).", "VASP, RPA@r²SCAN total energy at reduced cutoffs with its ground state (8 atoms, 4×4×4 k-mesh, 320 eV cutoff, bands to 220 eV, 150 eV response cutoff): 17 min on 32 vCPUs (AMD EPYC).", "Together these used 13 vCPU-hours."]}}